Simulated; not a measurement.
{"material": "amorphous Ge₀.₆Al₀.₄O₁.₁N₀.₄₇ on monolayer WS₂", "family": "amorphous insulators on monolayer channels", "design": {"channel": "WS2", "host": "Ge", "guest": "Al", "share": 0.4, "nitrogen": 0.3}, "what": "one cell of amorphous Ge₀.₆Al₀.₄O₁.₁N₀.₄₇", "formula": "Al19Ge29N23O52", "method": "Quenched from the melt with the learned potential PET-MAD, which also gave the vibrations, and relaxed with its cell in r²SCAN (our DFT code). The gap with vibrations is from one snapshot, so its difference from the gap at rest is noisy. A gap is at Γ. It passes over one filled level for every 20 anions, and up to as many empty ones that are spread over fewer than ten atoms. The optical permittivity is from r²SCAN in VASP.", "check_against_measurements": {"summary": "This method failed its check, against 20 barriers for holes by photoemission on MoS₂ and WS₂ of one or more layers. A change of insulator was 1.31 eV off (root mean square), where 0.5 was allowed and predicting no change gives 1.28. The values were 1.0 eV off, and the worst, one each of TiO₂ and ZnO, 2.5 eV. Three changes of channel on silica were 0.95 eV off, against 0.57. Six conduction edges by internal photoemission were from 0.4 eV too low to 1.4 eV too high. These figures are from before hydrogen was tethered to the anions in the melt. The channel's gap, which the barrier for electrons subtracts, is unchecked, as are the density, the permittivity and the bonds.", "properties": {}}, "caveats": ["By our own rule, a cell is partly crystallised if its cations' strongest Bragg peak is over half a perfect crystal's. Glassy ones have 0.15 to 0.4 of it, and some lie between.", "The hybrid's gaps of these glasses can miss those of real films by about 2 eV either way. Silica's is 9.9 eV against a measured 8.9 (Afanas'ev and Stesmans, 2000)."], "quench_ps": 14.4, "partly_crystallised": false, "density_g_cm3": 3.665, "optical_permittivity_zz": 3.181, "gap_ev": {"r2scan": 2.891, "hse06": 3.932, "dielectric_dependent_pbe0": 5.274, "dielectric_dependent_pbe0_with_vibrations": 5.207}, "cations": {"Al": {"anions_around": 4.158, "median_bond_angstrom": 1.823}, "Ge": {"anions_around": 4.0, "median_bond_angstrom": 1.795}}, "largest_force_left_ev_angstrom": 0.044, "structure_from_learned_potential": {"lattice_angstrom": [[11.941, 0.0, 0.0], [0.0, 11.941, 0.0], [0.0, 0.0, 11.941]], "sites_fractional": [["O", 0.6022, 0.2483, 0.2307], ["O", 0.1468, 0.3675, 0.0006], ["Ge", 0.6149, 0.0833, 0.4478], ["N", 0.1341, 0.3359, 0.5961], ["Ge", 0.5722, 0.6928, 0.4964], ["O", 0.1982, 0.7467, 0.433], ["O", 0.2341, 0.5249, 0.508], ["Al", 0.8518, 0.4586, 0.0399], ["Al", 0.6765, 0.2947, 0.5986], ["O", 0.8895, 0.7664, 0.8611], ["O", 0.8468, 0.8902, 0.0857], ["O", 0.4165, 0.4912, 0.7031], ["Ge", 0.1235, 0.3279, 0.745], ["Al", 0.9037, 0.6173, 0.8836], ["O", 0.2014, 0.055, 0.8638], ["Al", 0.7873, 0.4593, 0.695], ["O", 0.9252, 0.2988, 0.0827], ["Ge", 0.3059, 0.8822, 0.1928], ["O", 0.4413, 0.8325, 0.13], ["Al", 0.0286, 0.8166, 0.862], ["N", 0.6986, 0.2433, 0.4493], ["O", 0.6493, 0.9271, 0.991], ["O", 0.0658, 0.6547, 0.8352], ["Ge", 0.9839, 0.855, 0.1091], ["O", 0.6223, 0.5931, 0.3954], ["O", 0.8996, 0.0923, 0.3495], ["Al", 0.5564, 0.5215, 0.6915], ["O", 0.0743, 0.1267, 0.0521], ["N", 0.3502, 0.1789, 0.2596], ["N", 0.3288, 0.2061, 0.9966], ["O", 0.1058, 0.5415, 0.2324], ["Al", 0.3248, 0.4417, 0.7987], ["Ge", 0.1553, 0.0143, 0.9984], ["O", 0.1729, 0.4684, 0.7955], ["O", 0.3485, 0.4047, 0.1491], ["O", 0.0087, 0.8939, 0.4526], ["Al", 0.2597, 0.383, 0.5179], ["Ge", 0.0677, 0.268, 0.0782], ["O", 0.3365, 0.9399, 0.324], ["N", 0.5359, 0.6269, 0.0248], ["Ge", 0.6203, 0.3623, 0.9217], ["O", 0.4611, 0.8986, 0.9027], ["Ge", 0.1149, 0.7049, 0.695], ["O", 0.455, 0.5927, 0.2162], ["N", 0.0042, 0.2671, 0.8054], ["O", 0.8331, 0.5923, 0.7494], ["Ge", 0.8287, 0.1491, 0.4654], ["O", 0.2472, 0.3688, 0.365], ["Ge", 0.3626, 0.1209, 0.1183], ["O", 0.1999, 0.5934, 0.0165], ["Ge", 0.4843, 0.5485, 0.3561], ["O", 0.8697, 0.5041, 0.183], ["Ge", 0.6417, 0.6141, 0.9227], ["Ge", 0.38, 0.1597, 0.5863], ["O", 0.3615, 0.454, 0.939], ["O", 0.5839, 0.2222, 0.8752], ["N", 0.0237, 0.667, 0.5787], ["N", 0.0097, 0.7082, 0.1329], ["N", 0.4262, 0.6555, 0.456], ["Ge", 0.9585, 0.6068, 0.2289], ["Ge", 0.0554, 0.7573, 0.461], ["O", 0.9704, 0.5038, 0.9534], ["N", 0.9325, 0.208, 0.557], ["O", 0.3691, 0.3039, 0.5713], ["N", 0.0696, 0.891, 0.9876], ["Al", 0.4542, 0.4992, 0.0673], ["Ge", 0.5026, 0.9373, 0.039], ["O", 0.6333, 0.7768, 0.2234], ["N", 0.7391, 0.0413, 0.5283], ["N", 0.6306, 0.9932, 0.7566], ["Ge", 0.9321, 0.9491, 0.3382], ["Ge", 0.3082, 0.1554, 0.8535], ["O", 0.7459, 0.1154, 0.1143], ["Al", 0.7792, 0.9979, 0.0234], ["Ge", 0.2873, 0.6573, 0.5165], ["Al", 0.7854, 0.738, 0.751], ["N", 0.2743, 0.9938, 0.0947], ["O", 0.9585, 0.6521, 0.3762], ["O", 0.7852, 0.3022, 0.7062], ["N", 0.4012, 0.1118, 0.7385], ["O", 0.795, 0.8447, 0.6568], ["O", 0.2387, 0.7578, 0.1986], ["O", 0.026, 0.9361, 0.2267], ["Al", 0.1163, 0.5192, 0.9269], ["Ge", 0.1167, 0.4086, 0.3042], ["O", 0.7842, 0.5874, 0.9769], ["Al", 0.1588, 0.6568, 0.1354], ["Ge", 0.9066, 0.2031, 0.7135], ["O", 0.2578, 0.6955, 0.6584], ["N", 0.47, 0.0928, 0.4776], ["O", 0.5986, 0.653, 0.6329], ["Ge", 0.673, 0.8699, 0.3263], ["O", 0.6585, 0.4395, 0.6111], ["N", 0.7612, 0.3484, 0.9743], ["N", 0.6319, 0.4881, 0.8262], ["O", 0.1123, 0.2938, 0.215], ["N", 0.5036, 0.0683, 0.1023], ["O", 0.8431, 0.0999, 0.9363], ["O", 0.5813, 0.199, 0.6426], ["N", 0.6575, 0.7405, 0.8343], ["Al", 0.2953, 0.3523, 0.0221], ["Al", 0.6085, 0.3207, 0.3487], ["Al", 0.9696, 0.5506, 0.4931], ["Ge", 0.0006, 0.3381, 0.5299], ["N", 0.6341, 0.0167, 0.3124], ["O", 0.2653, 0.1101, 0.4958], ["O", 0.8205, 0.8565, 0.3288], ["O", 0.0892, 0.8432, 0.7339], ["N", 0.0084, 0.4245, 0.4061], ["N", 0.481, 0.3995, 0.3606], ["O", 0.6203, 0.8263, 0.4603], ["Al", 0.6195, 0.1133, 0.1925], ["Al", 0.5291, 0.7069, 0.1525], ["O", 0.9017, 0.4542, 0.5873], ["O", 0.266, 0.2903, 0.794], ["Al", 0.3674, 0.3321, 0.2777], ["Ge", 0.5522, 0.1288, 0.7661], ["Ge", 0.5989, 0.8751, 0.8488], ["Ge", 0.351, 0.0784, 0.376], ["Ge", 0.7575, 0.9835, 0.6664], ["Ge", 0.8133, 0.2172, 0.0173], ["O", 0.8677, 0.0624, 0.7247], ["O", 0.5427, 0.3861, 0.0409]]}, "structure_after_r2scan": {"lattice_angstrom": [[12.221, -0.144, -0.059], [-0.144, 11.621, 0.026], [-0.059, 0.026, 12.038]], "sites_fractional": [["O", 0.6188, 0.2581, 0.2302], ["O", 0.1455, 0.3674, 0.9974], ["Ge", 0.6113, 0.0872, 0.4515], ["N", 0.1355, 0.3324, 0.5947], ["Ge", 0.5655, 0.6962, 0.5038], ["O", 0.2005, 0.7581, 0.4335], ["O", 0.2314, 0.5272, 0.5025], ["Al", 0.853, 0.4557, 0.0404], ["Al", 0.6755, 0.2968, 0.6016], ["O", 0.8933, 0.767, 0.8582], ["O", 0.8453, 0.8752, 0.08], ["O", 0.4193, 0.4888, 0.7057], ["Ge", 0.1259, 0.326, 0.743], ["Al", 0.9017, 0.6146, 0.8824], ["O", 0.206, 0.0489, 0.864], ["Al", 0.7996, 0.4606, 0.6796], ["O", 0.9268, 0.2963, 0.0756], ["Ge", 0.3125, 0.8774, 0.1904], ["O", 0.443, 0.8305, 0.127], ["Al", 0.031, 0.8173, 0.8587], ["N", 0.6933, 0.2484, 0.4527], ["O", 0.6465, 0.9223, 0.9944], ["O", 0.0646, 0.6536, 0.8285], ["Ge", 0.9821, 0.8552, 0.1054], ["O", 0.6144, 0.5949, 0.4045], ["O", 0.8905, 0.0994, 0.3497], ["Al", 0.5581, 0.5207, 0.7007], ["O", 0.0779, 0.1225, 0.0476], ["N", 0.3555, 0.1776, 0.2587], ["N", 0.3281, 0.2073, 0.9957], ["O", 0.1064, 0.5379, 0.2284], ["Al", 0.3257, 0.4452, 0.8006], ["Ge", 0.1608, 0.0112, 0.9987], ["O", 0.176, 0.4697, 0.7944], ["O", 0.3448, 0.4061, 0.1483], ["O", 0.0109, 0.9031, 0.4444], ["Al", 0.2577, 0.3822, 0.5156], ["Ge", 0.0659, 0.2659, 0.0739], ["O", 0.3482, 0.9338, 0.3206], ["N", 0.5433, 0.6259, 0.0314], ["Ge", 0.6163, 0.3576, 0.93], ["O", 0.4643, 0.8988, 0.9016], ["Ge", 0.1173, 0.7097, 0.6918], ["O", 0.4554, 0.5946, 0.2196], ["N", 0.0045, 0.2705, 0.8016], ["O", 0.8312, 0.59, 0.7493], ["Ge", 0.8218, 0.1531, 0.4658], ["O", 0.2453, 0.3657, 0.3631], ["Ge", 0.3674, 0.1228, 0.117], ["O", 0.1946, 0.5975, 0.0105], ["Ge", 0.4794, 0.5514, 0.3593], ["O", 0.873, 0.5003, 0.183], ["Ge", 0.6446, 0.6116, 0.9293], ["Ge", 0.3787, 0.1568, 0.5855], ["O", 0.3605, 0.4588, 0.9407], ["O", 0.5826, 0.2139, 0.8796], ["N", 0.0291, 0.6722, 0.5742], ["N", 0.0143, 0.7085, 0.1342], ["N", 0.4228, 0.6605, 0.458], ["Ge", 0.9642, 0.604, 0.2283], ["Ge", 0.0605, 0.7662, 0.4579], ["O", 0.9696, 0.5024, 0.9521], ["N", 0.9291, 0.2056, 0.5568], ["O", 0.3645, 0.3038, 0.5689], ["N", 0.0704, 0.8881, 0.9874], ["Al", 0.4558, 0.4966, 0.0673], ["Ge", 0.5047, 0.9391, 0.0377], ["O", 0.6322, 0.7818, 0.2277], ["N", 0.7327, 0.0445, 0.5314], ["N", 0.6276, 0.9905, 0.7556], ["Ge", 0.9265, 0.9543, 0.335], ["Ge", 0.3107, 0.154, 0.8533], ["O", 0.7461, 0.1071, 0.1186], ["Al", 0.777, 0.9883, 0.0281], ["Ge", 0.2861, 0.6636, 0.5151], ["Al", 0.7859, 0.7391, 0.7548], ["N", 0.2784, 0.991, 0.0938], ["O", 0.9674, 0.6536, 0.3723], ["O", 0.7889, 0.3039, 0.7025], ["N", 0.4007, 0.112, 0.7383], ["O", 0.7911, 0.8431, 0.6558], ["O", 0.2431, 0.7506, 0.2001], ["O", 0.0129, 0.946, 0.221], ["Al", 0.1125, 0.5215, 0.9205], ["Ge", 0.1175, 0.4034, 0.3018], ["O", 0.7871, 0.5853, 0.9763], ["Al", 0.1577, 0.6561, 0.1311], ["Ge", 0.9064, 0.2041, 0.7118], ["O", 0.2572, 0.7003, 0.6564], ["N", 0.4695, 0.0939, 0.4791], ["O", 0.59, 0.6579, 0.6398], ["Ge", 0.6711, 0.874, 0.3327], ["O", 0.6636, 0.4459, 0.6177], ["N", 0.7546, 0.3446, 0.9837], ["N", 0.6207, 0.4853, 0.838], ["O", 0.11, 0.2878, 0.2111], ["N", 0.506, 0.0726, 0.1027], ["O", 0.84, 0.0922, 0.9407], ["O", 0.5785, 0.2027, 0.6462], ["N", 0.6628, 0.7391, 0.8391], ["Al", 0.2902, 0.3556, 0.0213], ["Al", 0.6056, 0.3264, 0.3492], ["Al", 0.9801, 0.5516, 0.4878], ["Ge", 0.0056, 0.3334, 0.5267], ["N", 0.6306, 0.0223, 0.3166], ["O", 0.2691, 0.1011, 0.492], ["O", 0.8151, 0.8587, 0.336], ["O", 0.0931, 0.8497, 0.7341], ["N", 0.0138, 0.4207, 0.4033], ["N", 0.477, 0.3979, 0.3602], ["O", 0.6173, 0.832, 0.465], ["Al", 0.622, 0.1181, 0.194], ["Al", 0.5319, 0.708, 0.1558], ["O", 0.9092, 0.4556, 0.5799], ["O", 0.2647, 0.2888, 0.7932], ["Al", 0.3632, 0.3341, 0.2775], ["Ge", 0.549, 0.1257, 0.7662], ["Ge", 0.5986, 0.8718, 0.8504], ["Ge", 0.3559, 0.0749, 0.3749], ["Ge", 0.7513, 0.9835, 0.6668], ["Ge", 0.8106, 0.2117, 0.02], ["O", 0.8604, 0.0624, 0.7287], ["O", 0.5353, 0.3768, 0.0446]]}, "run_times": ["r²SCAN and HSE06 on the channel in our DFT code, 2 runs (3 to 12 atoms): 22 to 28 s each on 16 vCPUs (AMD EPYC, Intel Xeon).", "melt, quench and vibrations of the glass with PET-MAD, 6 runs (123 atoms): 1,290 to 2,899 s each on 4 vCPUs (AMD EPYC, Intel Xeon).", "r²SCAN relaxation of the glass in our DFT code, 6 runs (123 atoms): 88 to 394 s each on 16 vCPUs (AMD EPYC, Intel Xeon).", "levels of the glass in our DFT code, once with HSE06 and twice with dielectric-dependent PBE0, 6 runs (123 atoms): 463 to 954 s each on 16 vCPUs (AMD EPYC, Intel Xeon).", "melt and quench of the film with PET-MAD, 16 runs (145 atoms): 1,821 to 4,746 s each on 4 vCPUs (AMD EPYC).", "relaxation of the sheet on the film with PET-MAD and D3, 16 runs (181 atoms): 379 to 805 s each on 4 vCPUs (AMD EPYC).", "r²SCAN+rVV10 relaxation of the stack in our DFT code, 16 runs (181 atoms): 72 to 494 s each on 16 vCPUs (AMD EPYC, Intel Xeon)."]}